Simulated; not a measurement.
{"formula": "Ta4CuSi", "space_group": "I422", "property": "optical response and colour of a metal", "method": {"name": "r²SCAN", "program": "dft", "known_error": "In our tests on 21 metals, its reflectance near 633 nm missed the measured one by 4 percentage points in the median, but by 19 to 28 in copper, TiN and AuAl₂, and in an earlier test by 38 in VN."}, "notes": ["The spectrum is that of independent particles, without local fields or spin–orbit coupling. The free electrons' damping isn't calculated, but taken as 0.1 eV. The transitions between bands are smeared by 0.1 eV, and their lifetimes, which would smooth peaks and dips, are left out.", "A reflectance is a flat surface's at normal incidence, and the colour is that of its mirror reflection in daylight. They and ε are means over polarisations. The film is free-standing and has that mean ε, and the sunlight is AM1.5G. The sphere is far smaller than the wavelength, and a value for a range is a mean over photon energy.", "The lowest plasmon is taken as the first energy at which ε₁ rises through zero with an ε₂ under 2, or under 5 if that zero is sharp. The strongest peak of energy loss can lie far higher. Over 8 eV ε₁ often grazes zero, so the plasmon can be many eV wide, and another zero could have counted. Its energy hasn't been tested against measurement."], "values": {"unscreened_plasma_energy_of_free_electrons_eV": 3.45, "least_unscreened_plasma_energy_over_polarisations_eV": 2.78, "polarisation_of_plasmon_and_onset": "along c", "lowest_plasmon_eV": 20.62, "interband_onset_eV": null, "reflectance_percent": {"450 nm": 52, "550 nm": 50, "633 nm": 50, "650 nm": 51}, "permittivity_at_633_nm": {"ε1": 5.1, "ε2": 19}, "interband_ε2": {"0.5 eV": 44, "0.75 eV": 48, "1 eV": 30, "1.25 eV": 32, "1.5 eV": 27, "2 eV": 19, "3 eV": 18, "5 eV": 8.9}, "colour_CIELAB": {"L*": 76, "a*": 1, "b*": -2, "C*": 2}, "sunlight_absorbed_by_an_opaque_piece_percent": 44, "daylight_through_a_10_nm_film_percent": 22, "width_of_hyperbolic_range_eV": 0.0, "absorption_of_a_small_sphere_in_water_um2_per_um3": {"400 to 700 nm": 12, "700 to 1350 nm": 4.6}, "mean_interband_ε2_from_800_to_2500_nm": 37}, "structure": {"cell": {"a": 6.205, "c": 4.971}, "sites": [["Ta", "8j", 0.1586, 0.6586, 0.25], ["Cu", "2a", 0, 0, 0], ["Si", "2b", 0, 0, 0.5]], "relaxed_in": "r²SCAN", "starting_structure": "a guess, made by putting other elements into another crystal's structure, and relaxing or resizing it with learned potentials"}, "ground_state": {"method": "r²SCAN", "program": "dft", "energy_above_hull_meV_per_atom": 0, "magnetic_order": "none"}, "notes_on_the_results": {"notes": ["The free electrons' plasma energy is 3.45 eV (2.8 across c and 4.5 along c). The plasmon is given for light polarised along c, where the crystal conducts best. That polarisation's ε₁ first rises through zero at 1.96 eV, but with an ε₂ of 16 that is too damped to count as a plasmon. The lowest zero that is sharp, or has little loss, is the plasmon at 20.62 eV.", "For light polarised along c, the ε₂ of the transitions between bands is already over 1 at 0.3 eV, the lowest energy that is looked at, so no onset is given. A clear window, in which it stays under 1 just above the plasmon, is looked for only where the plasmon lies under 5 eV.", "The absorption of a small sphere of it in water has no strong, clear peak between 0.5 and 5 eV, but rises to 46 μm² per μm³ by 5 eV. The sphere's plasmon needs ε₁ near −3.5 and a small ε₂.", "From 0.40 eV to 1.96 eV, ε₁ is negative for one polarisation and positive for another, and that is the widest of several such stretches. But to count as hyperbolic it has to be larger in size than ε₂ in both, and no such range is 0.05 eV wide. Within that stretch it comes nearest at 0.53 eV, where ε is 20 + 48i across c and −29 + 65i along c."]}, "run_times": {"this_property": ["r²SCAN single point with independent-particle optics (6 atoms, 9×9×9 k-mesh, 89 bands, k·p interpolation between the k-points): 53 s on 4 vCPUs (AMD EPYC)."]}}